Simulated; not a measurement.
{"formula": "Cu2CoSiO5", "space_group": "C2/m", "property": "surface energy and band edges", "of": {"face": "(1 1 0)", "termination": "half a plane of Cu, with O at 0.18 Å beneath it as cut"}, "method": {"name": "r²SCAN+U (U = 2.3 eV on Co) on a slab", "program": "dft"}, "notes": ["The cut leaves half of one plane on each side, and a face that ends in a whole plane can have very different values.", "The cut breaks 9.7 Cu–O (1.89 to 2.18 Å) and 4.9 Co–O (2.06 Å) bonds per nm², for the two new faces together.", "In the slab, the orbitals that have a U started from the crystal's own filling. The free atoms were slightly shaken. The outer ions' other fillings weren't searched, and one may lie lower.", "The slab is bare and stoichiometric. A learned potential (PET-OMat) chose its cut and starting positions, from which r²SCAN+U relaxed it.", "The remaining notes are on the crystal's structure and ground state.", "r²SCAN binds monovalent Cu in oxides too weakly against divalent Cu and the metal, by about 0.1 eV for each Cu atom in our test against measurement. So it makes Cu₂O unstable against CuO and Cu, though the real one is stable.", "r²SCAN+U can choose the wrong magnetic order, or give one to a crystal that really has none."], "caution": "Some of these results are doubtful; see the notes after them.", "structure": {"cell": {"a": 9.453, "b": 6.26, "c": 7.899, "beta": 118.43}, "sites": [["Cu", "4e", 0.25, 0.25, 0], ["Cu", "4i", 0.1109, 0, 0.199], ["Co", "4h", 0, 0.2647, 0.5], ["Si", "4i", 0.2724, 0, 0.651], ["O", "4i", 0.1082, 0, 0.4378], ["O", "4i", 0.1272, 0, 0.9681], ["O", "4i", 0.4346, 0, 0.6312], ["O", "8j", 0.2464, 0.218, 0.7482]], "relaxed_in": "r²SCAN+U (U = 2.3 eV on Co)", "starting_structure": "a calculated one from the Open Quantum Materials Database", "slab": {"atoms": 108, "thickness_A": 15.0, "surface_cell": {"a": 5.67, "b": 14.52, "gamma": 92.3}}}, "values": {"surface_energy_J_per_m2": null, "ionisation_energy_eV": null, "electron_affinity_eV": null}, "ground_state": {"method": "r²SCAN+U", "program": "dft", "energy_above_hull_meV_per_atom": 37, "magnetic_order": "antiferromagnetic"}, "notes_on_the_results": {"notes": ["The slab, or the cell that it's set against, may not have kept the crystal's state of spins and orbitals, since the slab has under a quarter of that cell's gap. So its figures are unreliable, and none is given as a value.", "The remaining notes are on the crystal's structure and ground state.", "In its magnetic order, a distortion shifts atoms by up to 0.04 Å, which is averaged out in the structure that is given.", "The crystal has moments on Cu, which has no U, and in our tests on such compounds the gap in r²SCAN+U was typically a third of HSE06's."], "on_the_method": {"known_error": "None applies, since it gives no value."}}, "run_times": {"this_property": ["The learned potential PET-OMat, first guess at the structure, which DFT may not use (36 atoms): 13 s on 4 vCPUs (AMD EPYC).", "The learned potential PET-OMat, screening and relaxations of candidate slabs, 6 runs: from 6 s (at most 96 atoms) to 17 min (at most 200 atoms, 12 faces) on 16 vCPUs (AMD EPYC), summing to 26 min.", "r²SCAN+U single point, 19 runs (spin-polarised): from 19 s (36 atoms, 40 k-points) to 14 min (108 atoms, 40 k-points, cell with vacuum) on 16 vCPUs (AMD EPYC), summing to 81 min.", "r²SCAN+U single point (144 atoms, 40 k-points, spin-polarised, cell with vacuum): 22 min on 32 vCPUs (AMD EPYC).", "r²SCAN+U relaxation in a fixed cell, 13 runs (spin-polarised): from 64 s (36 atoms, 9 k-points, cell with vacuum, 6 steps) to 32 min (108 atoms, 21 k-points, cell with vacuum, 12 steps) on 16 vCPUs, summing to 1.9 h.", "r²SCAN+U single point with band energies, 3 runs (spin-polarised): from 13 s (36 atoms, 24 k-points, bands at 1 k-point) to 24 min (180 atoms, 10 k-points, bands at 22 k-points, cell with vacuum) on 16 vCPUs (AMD EPYC), summing to 30 min.", "HSE06 single point with band energies (36 atoms, 24 k-points, bands at 5 k-points, spin-polarised): 91 s on 32 vCPUs (AMD EPYC).", "HSE06 single point (36 atoms, 9 k-points, spin-polarised, cell with vacuum): 24 min on 16 vCPUs (Intel Xeon).", "HSE06 single point (108 atoms, 6 k-points, spin-polarised, cell with vacuum): 15 h on 32 vCPUs (Intel Xeon).", "HSE06 single point, with its SCF unconverged (108 atoms, 6 k-points, spin-polarised, cell with vacuum): 45 min on 32 vCPUs (AMD EPYC).", "Together these used 577 vCPU-hours.", "These runs were for 5 cuts of its faces together."]}}